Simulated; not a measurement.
{"formula": "MoCoB", "space_group": "Pnma", "property": "electric field gradients and quadrupole couplings", "method": {"name": "r²SCAN", "program": "dft", "known_error": "In our tests on 74 crystals, 83 quadrupole couplings of various elements lay typically 10% from the measured ones, and within 25% four times in five, though small ones can be far off."}, "notes": ["The gradients are for atoms at rest. Vzz is the tensor's principal value of largest size. A coupling is the size of eQVzz/h, for the isotope's tabulated quadrupole moment Q (Stone, IAEA, INDC(NDS)-0833, 2021).", "The remaining notes are on the crystal's structure and ground state.", "r²SCAN puts the magnetic metals Cr, Fe and Co too low in energy beside many of their compounds, so one that has been made can seem unstable, most of all where that element is among its competing phases."], "caution": "Some of these results are doubtful; see the notes after them.", "structure": {"cell": {"a": 5.708, "b": 3.223, "c": 6.565}, "sites": [["Mo", "4c", 0.027, 0.25, 0.174], ["Co", "4c", 0.143, 0.25, 0.5577], ["B", "4c", 0.2732, 0.25, 0.8755]], "relaxed_in": "r²SCAN", "starting_structure": "a measured one from the Crystallography Open Database"}, "values": {"sites": {"Mo": {"Vzz_1e21_V_per_m2": -4.77, "asymmetry": 0.32, "isotope": "95Mo", "quadrupole_coupling_size_MHz": 2.54, "highest_NQR_line_MHz": 0.747}, "Co": {"Vzz_1e21_V_per_m2": 2.41, "asymmetry": 0.45, "isotope": "59Co", "quadrupole_coupling_size_MHz": 24.4, "highest_NQR_line_MHz": 5.13}, "B": {"Vzz_1e21_V_per_m2": -0.27, "asymmetry": 0.17, "Vzz_axis": "along b", "isotope": "11B", "quadrupole_coupling_size_MHz": 0.267, "highest_NQR_line_MHz": 0.134}}}, "ground_state": {"method": "r²SCAN", "program": "dft", "energy_above_hull_meV_per_atom": 5, "magnetic_order": "none"}, "notes_on_the_results": {"notes": ["By Löwdin's projections, B's p orbital along the axis of Vzz holds 0.94 electrons, and the two across it 0.93 each on average. These counts move charge from anions to cations, so they compare only between sites with like neighbours, and to about 0.03 electron. So small an imbalance says little about the gradient.", "At Mo and Co, a coarser mesh of k-points may change the gradient by up to a quarter, or by 0.04 × 10²¹ V/m² where it is small."]}, "run_times": {"this_property": ["r²SCAN single point with electric field gradients (12 atoms, 1,584 k-points): 16 s on 16 vCPUs (Intel Xeon).", "r²SCAN single point with electric field gradients (12 atoms, 720 k-points): 16 s on 4 vCPUs (AMD EPYC).", "r²SCAN single point (12 atoms, 720 k-points): 25 s on 4 vCPUs (AMD EPYC).", "Together these used 7.0 vCPU-minutes."]}}